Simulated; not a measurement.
{"material": "AlN with Gd on 8.33% of the cation sites, as a (0001) film at -2% biaxial strain", "series": ["AlN with 4 X on cation sites, in a cell of 48 formula units, as a film at -2% strain: the element X changes", "AlN with 4 Gd on cation sites, in a cell of 48 formula units, as a film: the strain changes", "AlN with n Gd on cation sites, in a cell of 48 formula units, as a film at -2% strain: the number n changes"], "method": "Plane-wave PAW DFT in our DFT code, with static nuclei, in a neutral periodic cell of 48 formula units, Al44Gd4N48. Structures were searched with the learned potential PET-MAD, which also proposed the steps, and relaxed on r²SCAN+rVV10's forces at the k-point (¼, ¼, ¼). Values in r²SCAN, PBEsol and LDA are each relaxed again in that functional, on its own lattice, and HSE06's are single points on the r²SCAN+rVV10 structures. Energies, gaps and charges are taken on four k-points that include Γ, after a search for lower electronic states, which also tries spin in the main method, and in the others if the gap is narrow. A gap is between the last filled and the first empty level there, a defect's included. The smooth cutoff is centred at 570 eV, or 510 eV in HSE06. The film is a bulk cell with no surfaces, whose plane is held at this strain from the same composition's stress-free wurtzite phase (positive is tensile). Its height is free. The cations are in one fixed quasi-random arrangement. The 4f shell of Gd is held in the core. Coordinations are Hoppe's effective ones, with their weighted bond lengths. The layered structure is the wurtzite's own cell, relaxed with each column's mean buckling held at zero, so it needn't be a minimum. Two cells' levels are lined up by the mean electrostatic potential at their N atoms. There is no vibrational, surface or interface energy.", "known_errors": ["The checks against measurements give mean differences, for r²SCAN+rVV10 unless another method is named. Our marks were set beforehand. A value's is in brackets, and changes between compositions or stresses have to be within 50% of their size, with 80% going the right way.", "The lattice constant a, against AlScN and GaScN films: 0.8% off on 13 values (mark 1%); the changes are 31% off; 9 of 9 go the right way. This met our marks.", "The ratio c/a, against AlScN, AlBN, GaScN and ZnMgO films: 0.9% off on 20 values (mark 1.5%); the changes are 33% off; 12 of 12 go the right way. This met our marks.", "The HSE06 gap, against AlScN, AlBN, AlYN and ZnMgO films: 12% off on 13 values (mark 10%); the changes are 39% off; 7 of 8 go the right way. This missed our marks.", "The dopant's share past which rock salt is lower than wurtzite, against where it first appears in films: 33% off on 4 values (mark 25%). This missed our marks. It's 49% against 35 to 40% in AlScN, 37% against 58% in ZnMgO, and 19% against 30% in AlCrN.", "Other dopants weren't checked, nor the effects of vacancies or strain.", "VASP's r²SCAN+rVV10 differs by 1% on 7 energies (of 339 meV per formula unit on average).", "In undoped crystals, on 33 energies (of 350 meV per formula unit on average), the differences from the RPA are 3% for r²SCAN+rVV10, 5% for r²SCAN, 9% for PBEsol, 6% for LDA and 4% for HSE06.", "A doped cell's stress-free phases are searched twice, the second time harder. So a lower form may remain.", "Another quasi-random arrangement of the dopants changed 36 energies between phases by 5% on average, and 27 meV per formula unit at most."], "energy_over_the_wurtzite_phase_meV_per_formula_unit": {"layered hexagonal (held flat)": {"r²SCAN+rVV10": 581.8, "r²SCAN": 579.5, "PBEsol": 541.1, "LDA": 558.3, "HSE06": 574.5, "methods_agree_on_the_sign": "yes"}}, "lowest_of_these": {"r²SCAN+rVV10": "wurtzite", "r²SCAN": "wurtzite", "PBEsol": "wurtzite", "LDA": "wurtzite", "HSE06": "wurtzite"}, "changes": {"from": "AlN with Gd on 8.33% of the cation sites, as a (0001) film at 0% biaxial strain", "the layered hexagonal (held flat) phase's energy over the wurtzite phase's, in meV per formula unit": {"r²SCAN+rVV10": 157.0, "r²SCAN": 151.2, "PBEsol": 157.4, "LDA": 165.3, "HSE06": 154.0, "methods_agree_on_the_sign": "yes"}, "the wurtzite phase's gap, in eV": {"r²SCAN+rVV10": 0.13, "r²SCAN": 0.13, "PBEsol": 0.12, "LDA": 0.11, "HSE06": 0.14, "methods_agree_on_the_sign": "yes"}, "the wurtzite phase's last filled and first empty levels, in eV": {"HSE06": [-0.01, 0.13]}}, "phases": {"wurtzite": {"search": "PET-MAD relaxed 17 starts, of which 17 kept this phase, and r²SCAN+rVV10 refined 1.", "r²SCAN+rVV10": {"a_A": 3.105, "c_A": 5.103, "c_over_a": 1.643, "mean_u": 0.3776, "least_and_most_buckling_of_a_column_A": [0.45, 0.7], "volume_per_cation_site_A3": 21.31, "by_element": {"Al": {"coordination": 4.0, "bond_A": 1.882, "bader_charge_e": 2.5}, "Gd": {"coordination": 4.0, "bond_A": 2.196, "bader_charge_e": 1.85}, "N": {"coordination": 3.8, "bond_A": 1.889, "bader_charge_e": -2.44}}, "mean_stress_in_the_plane_GPa": -8.9}, "r²SCAN": {"a_A": 3.109, "c_A": 5.109}, "PBEsol": {"a_A": 3.113, "c_A": 5.112}, "LDA": {"a_A": 3.088, "c_A": 5.071}, "gap_eV": {"r²SCAN+rVV10": 4.2, "r²SCAN": 4.22, "PBEsol": 3.51, "LDA": 3.72, "HSE06": 4.96}}, "layered hexagonal (held flat)": {"r²SCAN+rVV10": {"a_A": 3.105, "c_A": 4.74, "c_over_a": 1.526, "mean_u": 0.5, "least_and_most_buckling_of_a_column_A": [0.0, 0.0], "volume_per_cation_site_A3": 19.79, "by_element": {"Al": {"coordination": 3.2, "bond_A": 1.784, "bader_charge_e": 2.52}, "Gd": {"coordination": 4.0, "bond_A": 2.142, "bader_charge_e": 1.83}, "N": {"coordination": 3.1, "bond_A": 1.787, "bader_charge_e": -2.46}}, "mean_stress_in_the_plane_GPa": -42.4}, "r²SCAN": {"a_A": 3.109, "c_A": 4.81}, "PBEsol": {"a_A": 3.113, "c_A": 4.688}, "LDA": {"a_A": 3.088, "c_A": 4.627}, "gap_eV": {"r²SCAN+rVV10": 3.12, "r²SCAN": 3.27, "PBEsol": 2.56, "LDA": 2.48, "HSE06": 3.82}, "last_filled_and_first_empty_levels'_shifts_from_the_wurtzite_phase_eV": {"HSE06": [0.98, -0.17]}}}, "r²SCAN+rVV10_structure_of_the_wurtzite_phase": {"cell_A": [[9.316, 0.0, 0.0], [0.0, 10.757, 0.0], [0.0, 0.0, 10.206]], "fractional_positions": {"Al": "0.9982 0.0028 0.0000; 0.1644 0.2509 0.9988; 0.0018 0.1676 0.2496; 0.1577 0.4156 0.2456; 0.9935 0.9989 0.4991; 0.1584 0.2522 0.4981; 0.9993 0.1668 0.7485; 0.1607 0.4177 0.7560; 0.9974 0.5011 0.9997; 0.1634 0.7498 0.0013; 0.0031 0.6679 0.2488; 0.1599 0.9167 0.2437; 0.9922 0.4981 0.5007; 0.1582 0.7545 0.4984; 0.0018 0.6649 0.7498; 0.1602 0.9150 0.7584; 0.3319 0.0005 0.0001; 0.5007 0.2460 0.0091; 0.3289 0.1728 0.2451; 0.5075 0.4081 0.2444; 0.5081 0.2447 0.4902; 0.3296 0.1598 0.7551; 0.3294 0.5033 0.0117; 0.4961 0.7525 0.9936; 0.3278 0.6793 0.2469; 0.5008 0.9214 0.2411; 0.5061 0.7544 0.5093; 0.3262 0.6725 0.7551; 0.5014 0.9164 0.7584; 0.6691 0.0013 0.9984; 0.8335 0.2495 0.9987; 0.6713 0.1630 0.2490; 0.8375 0.4105 0.2509; 0.6761 0.9953 0.4973; 0.8334 0.2479 0.4983; 0.6680 0.1569 0.7453; 0.8396 0.4147 0.7511; 0.6707 0.4981 0.0042; 0.8384 0.7536 0.9945; 0.8401 0.9216 0.2479; 0.6792 0.4966 0.5061; 0.8373 0.7502 0.5092; 0.6719 0.6695 0.7494; 0.8363 0.9173 0.7504", "Gd": "0.3359 0.0005 0.4973; 0.5004 0.4063 0.7575; 0.3316 0.5020 0.4842; 0.6653 0.6727 0.2542", "N": "0.0006 0.0064 0.1848; 0.1636 0.2521 0.1830; 0.9979 0.1628 0.4385; 0.1358 0.4071 0.4264; 0.0004 0.0014 0.6878; 0.1676 0.2506 0.6892; 0.9996 0.1676 0.9353; 0.1652 0.4178 0.9441; 0.9961 0.5026 0.1855; 0.1627 0.7508 0.1853; 0.9973 0.6629 0.4389; 0.1406 0.9106 0.4264; 0.0001 0.4988 0.6885; 0.1625 0.7539 0.6875; 0.0010 0.6654 0.9354; 0.1628 0.9164 0.9449; 0.3293 0.0044 0.1932; 0.5025 0.2415 0.1913; 0.3297 0.1948 0.4262; 0.5314 0.4062 0.4325; 0.3288 0.9930 0.7163; 0.4969 0.2166 0.6723; 0.3333 0.1695 0.9419; 0.4965 0.4164 0.9732; 0.3326 0.5032 0.2058; 0.4770 0.7641 0.1722; 0.3347 0.7009 0.4312; 0.5293 0.9057 0.4236; 0.3128 0.5111 0.7006; 0.4979 0.7509 0.6970; 0.3295 0.6673 0.9411; 0.5021 0.9202 0.9420; 0.6712 0.9997 0.1839; 0.8362 0.2466 0.1869; 0.6731 0.1591 0.4351; 0.8348 0.4126 0.4377; 0.6687 0.9921 0.6864; 0.8312 0.2483 0.6871; 0.6654 0.1682 0.9349; 0.8340 0.4149 0.9370; 0.6738 0.4812 0.1842; 0.8569 0.7636 0.1770; 0.6694 0.6644 0.4716; 0.8358 0.9116 0.4368; 0.6880 0.5069 0.6890; 0.8394 0.7529 0.6947; 0.6675 0.6667 0.9426; 0.8341 0.9200 0.9354"}}, "run_times": ["one phase's search with PET-MAD, and its r²SCAN+rVV10 relaxations in our DFT code (96 atoms): 149 s on 4 vCPUs (AMD EPYC).", "one phase's search with PET-MAD, and its r²SCAN+rVV10 relaxations in our DFT code (96 atoms): 120 s on 8 vCPUs (AMD EPYC).", "one phase's r²SCAN+rVV10 relaxations in our DFT code as a clamped film, with starts and steps from PET-MAD (96 atoms): 78 s on 8 vCPUs (AMD EPYC).", "one route's r²SCAN+rVV10 relaxations and elastic bands in our DFT code, with starts and steps from PET-MAD (96 atoms): 713 s on 8 vCPUs (AMD EPYC).", "r²SCAN+rVV10 single points in our DFT code, with a search for lower electronic states and Bader charges (96 atoms): 812 s on 8 vCPUs (Intel Xeon).", "the phases, bands and saddle relaxed again in r²SCAN, in our DFT code, with steps from PET-MAD (96 atoms): 769 s on 8 vCPUs (AMD EPYC).", "r²SCAN single points in our DFT code, with a search for lower electronic states (96 atoms): 112 s on 8 vCPUs (AMD EPYC).", "the phases, bands and saddle relaxed again in PBEsol, in our DFT code, with steps from PET-MAD (96 atoms): 558 s on 8 vCPUs (AMD EPYC).", "PBEsol single points in our DFT code, with a search for lower electronic states (96 atoms): 75 s on 8 vCPUs (AMD EPYC).", "the phases, bands and saddle relaxed again in LDA, in our DFT code, with steps from PET-MAD (96 atoms): 323 s on 8 vCPUs (AMD EPYC).", "LDA single points in our DFT code, with a search for lower electronic states (96 atoms): 127 s on 8 vCPUs (Intel Xeon).", "HSE06 single points in our DFT code, with a search for lower electronic states (96 atoms): 770 s on 16 vCPUs (Intel Xeon)."]}